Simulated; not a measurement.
{"formula": "MgPd2P", "space_group": "Pnma", "property": "Bader charges", "method": {"name": "r²SCAN, with Bader's analysis of the density", "program": "our DFT code", "known_error": "In our tests on over 100 crystals, our DFT code's and VASP's mean charges of an element differed by 0.01 e in the median, and by about 0.3 e at most, in perchlorates, where our DFT code's match a calculation with all the electrons."}, "notes": ["A Bader charge is not an oxidation state: in a salt it's usually smaller, and in an alloy it also counts how the atoms share the space.", "Our own script averages the atoms' charges, and gives any maximum of the density on a bond between two like atoms of a non-metal or metalloid to those atoms.", "Electrons between the atoms, as in an electride, count as an atom's unless the density has a maximum there."], "structure": {"cell": {"a": 6.653, "b": 6.907, "c": 5.383}, "sites": [["Mg", "4c", 0.0099, 0.25, 0.1196], ["Pd", "8d", 0.1841, 0.0475, 0.6098], ["P", "4c", 0.3698, 0.25, 0.8934]], "relaxed_in": "r²SCAN", "starting_structure": "a calculated one from the Alexandria database"}, "values": {"mean_charges_e": {"Mg": 1.64, "Pd": -0.54, "P": -0.56}, "mean_basin_volumes_Å3": {"Mg": 6.0, "Pd": 19.7, "P": 16.5}}, "ground_state": {"method": "r²SCAN", "program": "our DFT code", "energy_above_hull_meV_per_atom": 4, "magnetic_order": "none"}, "run_times": {"this_property": ["Our DFT code, r²SCAN single point with Bader charges (16 atoms, 360 k-points): 14 s on 16 vCPUs (Intel Xeon)."]}}